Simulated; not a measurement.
{"formula": "Ru5Rh", "space_group": "Cm", "property": "relaxed structure and formation energy", "method": {"name": "r²SCAN", "program": "dft", "known_error": "On alloys and other crystals with few anions or none in our tests, it missed measured formation enthalpies by 0.05 eV per atom and volumes by 1.5% on average. Its competing phases and elements may have used any of our builds. Put on one zero, their energies agreed within 0.13 meV per atom in nine of ten, but about one magnetic run in fifty ended in another state."}, "notes": ["A learned potential took the relaxation's first steps, and DFT finished it. No distortion of lower symmetry was looked for, except any that an order of spins or orbitals brings, so the crystal may be unstable against one.", "The hull is built from a list of measured and predicted phases of these elements, in the same method. Most of those were relaxed by a learned potential and then loosely by DFT, which in a few left the potential's cell as it was.", "In our tests the cohesive energies of 22 transition metals missed by 0.4 eV per atom on average, and a compound carries its elements' errors in proportion.", "The states at the Fermi level are averaged over about 0.1 eV.", "A label such as Ru1 counts that element's sites, in the structure's order.", "The formation energy is relative to hcp Ru and fcc Rh.", "Our list of phases has no other structure of this formula, so none was compared."], "values": {"formation_energy_eV_per_atom": 0.003, "energy_above_hull_meV_per_atom": 7, "cohesive_energy_eV_per_atom": 6.15, "band_gap_eV": 0.0, "states_at_fermi_level_per_eV_per_atom": 0.82, "unenhanced_sommerfeld_coefficient_mJ_per_K2_per_mol_of_atoms": 1.93, "density_g_per_cm3": 12.45, "volume_Å3_per_atom": 13.52, "magnetic_order": "none", "dimensions_of_bonding": 3, "is_polar": true, "nearest_neighbours_Å": {"Ru–Ru": 2.62, "Ru–Rh": 2.64}, "neighbours": {"Ru1": "10 Ru at 2.62 to 2.70 Å and 2 Rh at 2.66 Å [anticuboctahedron]", "Ru2": "10 Ru at 2.62 to 2.70 Å and 2 Rh at 2.73 Å [anticuboctahedron]", "Ru3": "11 Ru at 2.63 to 2.71 Å and 1 Rh at 2.65 Å [anticuboctahedron]", "Ru4": "3 Rh (1 at 2.64 and 2 at 2.66 Å) and 9 Ru at 2.64 to 2.71 Å [anticuboctahedron]", "Ru5": "10 Ru (4 at 2.63, 4 at 2.67 and 2 at 2.70 Å) and 2 Rh at 2.72 Å [anticuboctahedron]", "Rh": "10 Ru at 2.64 to 2.73 Å and 2 Rh at 2.70 Å [anticuboctahedron]"}, "lowest_mixture_of_other_formulas": [{"formula": "Ru2Rh", "space_group": "Cmcm", "share_of_atoms": 0.5, "formation_energy_eV_per_atom": -0.008, "structure_is_from": "Alexandria"}, {"formula": "Ru", "share_of_atoms": 0.5}], "energy_above_that_mixture_meV_per_atom": 7}, "structure": {"cell": {"a": 9.743, "b": 2.703, "c": 6.34, "beta": 103.61}, "sites": [["Ru", "2a", 0, 0, 0], ["Ru", "2a", 0.0555, 0, 0.6158], ["Ru", "2a", 0.3323, 0, 0.6688], ["Ru", "2a", 0.6641, 0, 0.3356], ["Ru", "2a", 0.7201, 0, 0.9426], ["Rh", "2a", 0.3873, 0, 0.2787]], "relaxed_in": "r²SCAN", "before_relaxation": {"source": "a calculated one from the Alexandria database", "space_group": "Cm", "cell": {"a": 9.841, "b": 2.729, "c": 6.405, "beta": 103.65}, "sites": [["Ru", "2a", 0, 0, 0], ["Ru", "2a", 0.0552, 0, 0.6153], ["Ru", "2a", 0.3318, 0, 0.669], ["Ru", "2a", 0.664, 0, 0.3352], ["Ru", "2a", 0.72, 0, 0.9424], ["Rh", "2a", 0.3873, 0, 0.2788]]}}, "notes_on_the_results": {"notes": ["The relaxed crystal is itself among the listed phases, one from Alexandria.", "No lower state came from starting with parallel or opposed spins."]}, "run_times": {"relaxation_and_ground_state": ["The learned potential PET-MAD, first guess at the structure, which DFT may not use (6 atoms): 8 s on 4 vCPUs (AMD EPYC).", "r²SCAN single point, 21 runs (6 atoms): from 11 s (120 k-points, spin-polarised) to 59 s (480 k-points, spin-polarised, light settings) on 4 vCPUs, summing to 10 min.", "r²SCAN single point (6 atoms, 480 k-points, spin-polarised, light settings): 6 s on 16 vCPUs (AMD EPYC).", "r²SCAN relaxation, 2 runs (6 atoms): 36 s (480 k-points, 6 steps) and 45 s (1,152 k-points, 3 steps) on 4 vCPUs (Intel Xeon).", "r²SCAN single point with band energies (6 atoms, 576 k-points, bands at 776 k-points): 95 s on 4 vCPUs (Intel Xeon Platinum 8488C).", "Together these used 54 vCPU-minutes."]}}